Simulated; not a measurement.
{"compound": "Ca(C12H26O6)(hfac)2", "formula": "C22H28CaF12O10", "g_per_mol": 720.5, "ligands_with_charges_guessed_from_their_bond_lengths": {"C12H26O6": "COCCOCCOCCOCCOCCOC, bound by 6 O in the start", "hfac": "FC(F)(F)C(=O)C=C([O-])C(F)(F)F, bound by 2 O in the start"}, "crystal": "This packing is hypothetical. The start is the measured structure of Ba(C12H26O6)(hfac)2 (at 293 K, Motevalli et al., 1996, doi:10.1107/S0108270196011122; COD 2005749), with its Ba replaced by Ca. A real crystal of the compound, if there is one, may pack or join in another way, which would probably make it less volatile. As it's used here, it's in C2/c and is made of molecules, with 4 C22H28CaF12O10 in a primitive cell.", "method": "Plane-wave PAW DFT in VASP 6.6.1, at 520 eV, without spin–orbit coupling. rev-vdW-DF2 relaxed the crystal, with its cell and in its starting symmetry unless a mode at Γ proved clearly unstable, and the free molecule. r²SCAN-D4, r²SCAN+rVV10 and, in all but the dearest crystals, PBE0-D4 are single points on those structures. The compound is taken to stay this crystal and to evaporate whole: melting, other crystal forms, the loss of a ligand and decomposition weren't calculated, so a value doesn't show that it can be sublimed. Each molecule is in a cube that keeps it over 9 Å from its images, with a dipole correction. The crystal's k-mesh is 2×2×1 for its energies, in a primitive cell of 11.9×11.9×22.3 Å, and repeats over at least 10.5 Å for its relaxation. This crystal has no PBE0-D4, as it would probably have taken over 10 hours on the one machine of 32 CPUs that a run has. No larger or smaller molecule was tried in the vapour. Its vibrations weren't calculated, so it has no vapour pressure, and the crystal's stability is untested.", "known_errors": ["In a check against measurements, rev-vdW-DF2 met our marks for enthalpies and temperatures, but missed our mark for changes between like compounds. They're mostly halides, carbonyls, cyclopentadienyls and β-diketonates, with no amide or alkoxide. Some vibrations, single points and gases' shapes were redone after its first scores.", "On 69 measured crystals the enthalpy's mean error was 13% in rev-vdW-DF2, 13% in r²SCAN-D4, 19% in r²SCAN+rVV10 and 11% in PBE0-D4, with biases of +8%, +3%, +17% and +3%. Part of that is the measurements', as two of one compound differ by 13% on average, in the 39 that have several. In rev-vdW-DF2 the change between 92 like pairs was off by 14 kJ/mol (81% of its mean size), with the right sign in 40 of the 53 changes of 10 kJ/mol or more.", "On 29, the kelvins at which a measured pressure is reached were off by 8%, 12%, 8% and 12%, in that order of methods, and the pressures by a mean 1.0, 1.6, 1.0 and 1.7 powers of ten. For the 16 metal-organics, hypothetical packings included, log10 of the calculated pressure over the measured one averaged +1.2, +1.9, +0.1 and +2.4, and 9 M(acac)3's entropies of sublimation were 12 to 20% too high, which r²SCAN+rVV10's high enthalpies offset.", "Hypothetical packings were off by 24% in 25 enthalpies and 15% in 6 temperatures, in rev-vdW-DF2. The worst temperature, ZrBr4's, was off by -44%.", "A second DFT program, our DFT code, repeated 44 early crystals' static energies on the same structures. It differed by a mean 1.5% in r²SCAN+rVV10, but was always lower in rev-vdW-DF2: by 4 to 7% for compounds with carbon, and by up to 18% for halides.", "In small crystals, 680 eV (six tested) or finer grids (five) moved the static energies by 0.6% at most. Another 3 Å on the least vacuum and the mesh's least repeat (eleven) moved them by up to 0.3%, or 2% in SbI3. A larger cell for the vibrations moved six crystals' entropies by up to 1.6%, and their lowest optical modes by up to 7%, but in 39 whose first cell had forces of over 0.04 eV/Å it moved the entropy by up to 6%, and in 17 of those a low mode by 10 to 58%. ", "For a random 30 early molecules of over 35 atoms, a longer search of the gas's shapes, from another seed, gained at most 0.6 kJ/mol (0.3% of the static energy). "], "spin": {"net_unpaired_electrons": "0", "about": "No other spin of the crystal's own molecule was calculated."}, "sublimation": [{"change": "Ca(C12H26O6)(hfac)2, crystal → Ca(C12H26O6)(hfac)2, gas", "static_energy_kJ_per_mol": {"rev-vdW-DF2": 143.1, "r²SCAN-D4": 130.1, "r²SCAN+rVV10": 163.9, "range": "33.8 kJ/mol, 23% of their mean size"}, "enthalpy_at_298_K_kJ_per_mol_guessed_as_2RT_less": {"rev-vdW-DF2": 138.1, "r²SCAN-D4": 125.1, "r²SCAN+rVV10": 159.0, "range": "33.9 kJ/mol, 24% of their mean size"}}], "parts_of_the_first_static_energy_kJ_per_mol": {"parting_the_rigid_molecules_in_rev-vdW-DF2": 162.7, "their_relaxing_in_the_gas_in_rev-vdW-DF2": -19.6, "the_D4_term_of_r²SCAN-D4": 91.3}, "in_rev-vdW-DF2": {"mean_bonds_Å": {"relaxed_crystal": {"Ca–O": 2.615}, "gas": {"Ca–O": 2.606}}, "crystal": {"density_g_per_cm3": 1.64, "short_contacts_between_molecules_Å": {"H···H": 2.0, "O···H": 2.36, "F···C": 2.97}, "space_group": "C2/c", "hall_symbol": "-C 2yc", "cell_Å_and_degrees": [19.147, 14.256, 22.337, 90.0, 106.821, 90.0], "fractional_sites": "Ca 0.7103 0.4410 0.6152; F 0.5656 0.4443 0.8147; F 0.5967 0.5757 0.7782; F 0.6811 0.4815 0.8349; F 0.9457 0.7673 0.6070; F 0.0118 0.6791 0.6832; F 0.0292 0.6734 0.5903; F 0.0102 0.3755 0.5978; F 0.0057 0.4373 0.6867; F 0.9653 0.2941 0.6616; F 0.8792 0.6534 0.4855; F 0.7595 0.6517 0.4570; F 0.8196 0.5438 0.4218; O 0.6602 0.4773 0.7013; O 0.0963 0.8426 0.6084; O 0.8398 0.3872 0.6236; O 0.7579 0.5148 0.5364; O 0.7747 0.6030 0.6647; O 0.6210 0.5923 0.5826; O 0.8114 0.4420 0.7322; O 0.6109 0.4535 0.5000; O 0.7464 0.2791 0.6744; O 0.1973 0.7959 0.5426; C 0.0817 0.8513 0.7113; C 0.8873 0.4937 0.5624; C 0.6209 0.4348 0.7289; C 0.0708 0.8141 0.6509; C 0.8911 0.4221 0.6067; C 0.8195 0.5311 0.5291; C 0.6154 0.4835 0.7893; C 0.0147 0.7325 0.6330; C 0.9683 0.3816 0.6382; C 0.8196 0.5961 0.4736; C 0.7780 0.6829 0.6267; C 0.0986 0.1471 0.6275; C 0.8355 0.6021 0.7204; C 0.0690 0.1019 0.5220; C 0.8213 0.5297 0.7645; C 0.5957 0.5468 0.4755; C 0.8021 0.3644 0.7695; C 0.6301 0.3918 0.4569; C 0.8041 0.2768 0.7326; C 0.1388 0.7952 0.4851; C 0.2595 0.7068 0.6341; C 0.2002 0.7064 0.5730; H 0.0531 0.8206 0.7421; H 0.9366 0.5162 0.5513; H 0.7309 0.6787 0.5850; H 0.8291 0.6830 0.6131; H 0.7756 0.7483 0.6526; H 0.0954 0.2221 0.6143; H 0.6389 0.6356 0.6727; H 0.0445 0.1240 0.6304; H 0.8415 0.6720 0.7430; H 0.8864 0.5862 0.7081; H 0.0632 0.1767 0.5081; H 0.0152 0.0761 0.5237; H 0.8685 0.5259 0.8071; H 0.7716 0.5474 0.7778; H 0.5524 0.5451 0.4302; H 0.6456 0.5777 0.4684; H 0.7503 0.3708 0.7816; H 0.8472 0.3621 0.8137; H 0.6808 0.4168 0.4479; H 0.0863 0.8903 0.4118; H 0.8572 0.2719 0.7225; H 0.7969 0.2143 0.7594; H 0.1516 0.7439 0.4528; H 0.0877 0.7741 0.4953; H 0.2603 0.6375 0.6564; H 0.8136 0.2193 0.6272; H 0.2119 0.6509 0.5425; H 0.1467 0.6917 0.5802"}, "gas": {"Ca(C12H26O6)(hfac)2": {"search": "The learned potential OrbMol-v2 relaxed 16 shaken starts, with any groups turned, and no other isomer tried. DFT relaxed the shape that it has in the crystal's start, and the potential's lowest. They ended within 0.3 kJ/mol.", "ligand_atoms_at_bonding_distance": "Ca has 10 O", "dipole_D": 0.48, "structure_Å": "Ca 0.010 -0.007 -0.003; F -4.599 -3.640 -0.517; F -4.609 -1.898 0.819; F -3.398 -3.659 1.325; F -0.928 -1.695 -4.710; F -1.773 -3.674 -4.267; F 0.364 -3.292 -3.929; F 2.841 0.388 4.207; F 4.384 0.048 2.680; F 4.194 2.020 3.630; F 2.026 5.399 1.194; F 0.016 5.036 0.389; F 1.775 4.768 -0.898; O -1.942 -1.433 0.272; O -0.263 -1.460 -1.953; O 1.888 0.350 1.525; O 0.595 2.353 0.083; O -1.499 1.191 1.943; O -2.178 1.322 -0.976; O -0.231 -1.183 2.460; O 0.140 1.245 -2.436; O 1.417 -2.228 0.469; O 2.249 -0.277 -1.433; C -2.312 -2.678 -1.740; C 2.279 2.700 1.748; C -2.589 -2.254 -0.433; C -1.145 -2.236 -2.391; C 2.462 1.336 2.045; C 1.371 3.086 0.753; C -3.812 -2.870 0.283; C -0.881 -2.740 -3.829; C 3.483 0.963 3.145; C 1.304 4.583 0.376; C -1.760 2.598 1.961; C -3.515 1.006 -0.573; C -1.465 0.654 3.269; C -2.144 1.812 -2.320; C -1.413 -0.849 3.184; C -0.762 2.336 -2.612; C 0.027 -2.585 2.388; C 1.490 1.549 -2.787; C 1.406 -2.748 1.806; C 2.251 0.250 -2.768; C 2.763 -2.148 -0.022; C 2.753 -1.620 -1.429; H -2.977 -3.379 -2.235; H 2.872 3.451 2.262; H -1.752 2.941 0.922; H -0.980 3.134 2.532; H -2.745 2.795 2.424; H -3.461 0.621 0.450; H -3.952 0.235 -1.235; H -4.146 1.913 -0.612; H -2.374 0.960 3.824; H -0.576 1.045 3.804; H -2.881 2.630 -2.442; H -2.406 0.993 -3.020; H -1.367 -1.273 4.207; H -2.304 -1.246 2.665; H -0.721 2.699 -3.658; H -0.501 3.162 -1.927; H -0.739 -3.086 1.768; H 0.009 -3.029 3.403; H 1.917 2.281 -2.078; H 1.532 1.977 -3.808; H 2.135 -2.190 2.421; H 1.687 -3.820 1.789; H 3.295 0.416 -3.100; H 1.764 -0.474 -3.447; H 3.218 -3.158 -0.024; H 3.352 -1.489 0.641; H 3.790 -1.630 -1.820; H 2.118 -2.248 -2.080"}}}, "run_times": ["r²SCAN single point on a molecule, to choose its spin, in VASP (73 atoms): 91 s on 32 vCPUs (AMD EPYC).", "rev-vdW-DF2 relaxation of a crystal and its cell in VASP (292 atoms): 5,037 s on 32 vCPUs (AMD EPYC).", "single points on a crystal, up to r²SCAN+rVV10, in VASP (292 atoms): 3,082 s on 32 vCPUs (AMD EPYC).", "rev-vdW-DF2 single point on a molecule in its crystal's shape, in VASP (73 atoms): 197 s on 32 vCPUs (AMD EPYC).", "a search of a molecule's shapes, with the learned potential OrbMol-v2 (73 atoms): 150 s on 8 vCPUs (AMD EPYC).", "rev-vdW-DF2 relaxation of a molecule in VASP, 2 runs (73 atoms): 1,371 to 1,407 s each on 32 vCPUs (AMD EPYC).", "single points on a molecule, up to r²SCAN+rVV10, in VASP (73 atoms): 831 s on 32 vCPUs (AMD EPYC).", "single points on a molecule, up to PBE0, in VASP (73 atoms): 1,645 s on 32 vCPUs (AMD EPYC)."]}